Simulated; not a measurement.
{"film": "Ir", "face": "Ir(111)", "precursor": "Ir(acac)3", "co_reactants": ["(CH3)3CNH2"], "abbreviations": {"Hacac": "acetylacetone (enol), C5H8O2", "acac": "acetylacetonate, C5H7O2"}, "about": "A calculated cycle of thermal atomic layer deposition (ALD), in growth on one face of the film itself, so it says nothing of nucleation on another material. Its values are calculated, and use a measurement only where they say so. The precursor and the process may never have been tried, and volatility wasn't calculated. * marks an adsorbed species, (g) a gas and (s) a solid. Formulas show which atoms are joined, and no multiple bonds.", "caveat": "In rev-vdW-DF2's tests of this slab with Cl, CO and an adatom, a finer k-mesh than the energies' moved an energy of adsorption by up to 0.02 eV (1.0%), a wider cell (where the site was the same) by 0.05 eV (2.3%), and more held layers by 0.06 eV (2.9%), where the percentages are of those energies' mean size.", "series": ["Thermal ALD on Ir(111) with (CH3)3CNH2, in which the metal's precursor changes", "Thermal ALD on Ir(111) from Ir(acac)3, in which the co-reactant changes", "Thermal ALD from Ir(acac)3 and (CH3)3CNH2, in which the film or its face changes"], "conditions": "Ir(acac)3 at 10 Pa for 2 s, then (CH3)3CNH2 at 100 Pa for 10 s, each followed by 5 s in vacuum.", "method": {"slab": "The slab was cut from the crystal at rev-vdW-DF2's lattice (a = 3.859 Å), and is 11.1 Å thick, with its lowest 67% of atoms held.", "dft": "Plane-wave PAW DFT in our DFT code. Each adsorbed fragment and each step was calculated alone on a slab about 11 to 14 Å wide. Learned potentials proposed poses and paths, and rev-vdW-DF2 gave the structures and the adsorbates' harmonic vibrations. r²SCAN+rVV10, optB88-vdW and RPBE are single points on those. optB88-vdW is close kin to rev-vdW-DF2, so their agreement shows little. RPBE has no dispersion, and can leave a molecule unbound on those structures, which acts as a false barrier to its landing, so its kinetics means little for bulky precursors.", "network": "The steps were listed by rule: the loss of each ligand, the scissions of small fragments, chosen transfers of H and of ligands, and the ways to volatile products. A step outside that list may be faster. A metal complex or silane that any of our cycles doses is taken only in the pose in which it lands, even where a step makes it on the face. Some have a form that is lower by 0.2 to about 2 eV, so such a step can be far too slow. A larger ligand breaks down only by the one or two routes that a rough search with the learned potential PET-MAD found easiest, and takes H in one order. That choice matters: for one Ru precursor, adding other cycles' carbon fragments cut the growth 7 to 600 times, and the precursor's own deposition thousands of times.", "rates": "Harmonic transition-state theory, on the adsorbates' own modes less a saddle's lowest, with those under 50 cm⁻¹ raised to that, and ideal gases with their full entropy. There's no tunnelling, and equivalent paths count once. Diffusion and a molecule's landing in its adsorbed state are assumed to have no barrier. An atom joins or leaves a solid, with no barrier, as a bare adatom. On a flat face a lone one usually lies well above the solid, so the last ligand may leave more easily at a real step or island. A metal atom can also do so with one of the face's O, as at a kink, and in a further run with one halogen. Either can give etching, which may or may not be real. Where DFT's layers of a compound film's own elements, or of Al or Zn, gather into islands, atoms also pass straight between those and the solids, which can speed etching as well as growth, though a step's values are a lone adatom's. Other atoms first have to leave theirs.", "simulation": "Our own mean-field rate equations, with 15 sites a nm² and nothing fitted to measurements, ran from the clean face for up to 100 cycles. Residues can go on building up for thousands, so even a growth that isn't marked as still changing may later fall, or stop. By-products never return, one with a metal, Si or B but no C or H leaves no faster than its vapour pressure in that functional allows (where it isn't also a reactant, and the calculated solids and 100 Pa of O2 can make it up; RPBE's is often many powers of ten above the others', and can give false etching), and the face keeps its structure. In a cycle, residues stay on top and block the face, and a solid that their chemical potentials favour is only noted. The precursor was also run by itself, on the steps that all its cycles on this face share, and once more with its metal's carbides, nitrides, oxides and phosphides free to grow and one atomic layer of the film within reach. Any carbon of its own can also become graphite, with no barrier, in a third such run, and in no other. In those three its own O, and its N except on a nitride, are crowded as its other fragments are. No other solid has a surface of its own, so the model can miss the growth of an oxide that ends a real window. The cycles ended sooner only where they repeated exactly, or were very slow to integrate. Any others are marked as still changing if their deposit varied by over 5% plus 0.005 atoms a nm² in the last 30, unless they swing. A swing's mean can depend on the time steps. Bare foreign adatoms that are under 1e-20 a site name no solid, unless the face also holds islands of them, or bare carbon chains.", "crowding": "A fragment's binding weakens as in DFT's layers of it, or of one with the same two or more atoms other than H, and steeply beyond the densest, which a small cell can make too sharp for a large ligand. Any other, and NH3, is raised by the layer's spreading pressure times its van der Waals footprint, and if it's volatile by at most its binding. Any attraction in DFT's layers is left out, unless single atoms gather into islands. A gas with a calculated vapour pressure counts as volatile above 1e-4 Pa, a sharp switch that can itself start or stop the growth. Only this cycle's own layers lend their curves, so another cycle on this face may crowd the same fragment differently. A molecule that may lie on top of the layer takes almost no room, so one that evaporates slowly can pile up past a layer. A metal complex's saddle is raised as its reactants are, and any other by the mean of its two sides. There are no hydrogen bonds between unlike species, so NH3 and H2O are hindered too much. In 5678 of our rev-vdW-DF2 calculations of a fragment or a saddle in a layer of another, made after this rule was chosen, the mean rise was 0.52 eV, and 0.80 eV by this rule, whose mean error was 0.50 eV (77% of the rises' mean size). 40% of those layers were of O, CO, Cl or F, and 75% on pure metals. A full layer can jam, since a step's products need their whole size in it, which can give a false lack of growth. Growth can be very sensitive to those sizes: making one residue 7% smaller cut one cycle's a hundredfold, and giving fragments that differ only in H their own sizes, in place of one, moved some onsets by over 200 K, in several functionals alike. The model also assumes that H crowds only H, that bare metal atoms crowd only each other, that a co-reactant's own O, N, halogen, Si, B, Al or Zn species crowd only each other (but for O beside a halide or oxide precursor), and that all the rest crowd each other. In DFT's layers those groups do crowd each other. The assumption stands in for a real layer's defects and for reactions on top of it, so the groups' amounts can add up to more than a real face holds. One further run has a single group. Where a layer was calculated in two cells, and its lone fragment binds more strongly in the wider one than in the narrower, that gain is left out, as is any smaller repulsion."}, "checks_against_measurements": ["This model missed our pass mark against published processes (70% of each outcome right, and temperatures within 50 K, better than guessing their median and 75% in order). So did an earlier version, whose cases guided its changes. It ran at its own doses, on flat faces, and is fitted to no case, but wasn't built blind to any. Growth counted, self-limited or not, at any temperature that the paper tried, unless one foreign solid stayed favoured. The figures are rev-vdW-DF2's. Its new cases are too few for a pass. Of 6 processes that grew the metal, it grew it in 3, but all of those are just old cases with one more dose. In 6 that grew an oxide or a nitride, it grew no metal, but nothing else either. For 7 precursors, its temperatures of decomposition were a mean 219 K from the published ones (42% of the absolute temperature; +162 K with its sign), or 120 K (23%; +40 K) if their carbon can become graphite, against 85 K for guessing their median. Many of the published ones are only upper bounds, and one is disputed. On the old cases, which are no test of the changes, it grew the metal in 19 of the 24 that did (RPBE in 4, and rev-vdW-DF2 in 2 if every adsorbate crowds every other), and wrongly in 3 of the 11 that didn't. It was off by 78 K (16%; +58 K) in 18 lowest reported temperatures of growth, against 47 K for guessing, and by 267 K (50%; +255 K) in 8 of decomposition, or 126 K (24%; +37 K) with graphite, against 86 K. Temperatures outside 50 to 650 °C count as those ends, and without graphite 9 of the 15 precursors didn't decompose below 650 °C. Most of the processes that grew the metal burn the ligands of Ru, Rh or Ir, and none confirms the model's growth from a chloride, or of a silicide or an aluminide.", "Against the tabulated enthalpies of 26 whole reactions of 12 precursors (halides, carbonyls and RuO₄), for each molecule of precursor, the mean absolute error was 1.57 eV (47% of the mean size) in rev-vdW-DF2, 1.59 (47%) in r²SCAN+rVV10, 1.94 (57%) in optB88-vdW and 1.76 (52%) in RPBE. Every one was too far uphill in every method, so the methods' spread doesn't show this error. VASP repeated three of them in all but RPBE, and was a further 0.05 to 0.36 eV uphill (2% to 13% of the error). In rev-vdW-DF2, 93 differences between them of over 0.3 eV (5.1 on average) were 15% off, and 95% had the right sign. So rev-vdW-DF2 missed our pass mark (0.5 eV and 15%). For 3 that burn two precursors' ligands, the mean absolute error was 5.53 eV (8.9% of the mean size) in rev-vdW-DF2, 4.46 (7.1%) in r²SCAN+rVV10, 5.67 (9.1%) in optB88-vdW and 4.88 (7.8%) in RPBE. So rev-vdW-DF2 missed our pass mark (the same).", "Against 15 barriers of small molecules on Ru, Rh, Ir and NiAl, derived from measurements (three are those of functionals that match molecular beams, one of them RPBE), the mean absolute error was 0.41 eV (46% of the mean size) in rev-vdW-DF2, 0.50 (55%) in r²SCAN+rVV10, 0.35 (39%) in optB88-vdW and 0.16 (18%) in RPBE. On average rev-vdW-DF2 put the 7 from the gas 0.56 eV (77%) too low, the 5 splittings on the surface 0.29 eV (31%) too low and the 3 recombinations 0.28 eV (22%) too high. In rev-vdW-DF2, 29 differences between them of over 0.2 eV (0.87 on average) were 58% off, and 86% had the right sign. So rev-vdW-DF2 missed our pass mark (0.2 eV and 25%, with differences under 50% off and 85% right in sign). RPBE met it. Trends between faces are barely tested. No measured case had a halogen, a precursor or a large ligand, or was on Mo or a silicide.", "Against 9 binding energies of H, O and small molecules on Ru, Rh and Ir, derived from measurements, the mean absolute error was 0.33 eV (29% of the mean size) in rev-vdW-DF2, 0.49 (43%) in r²SCAN+rVV10, 0.33 (29%) in optB88-vdW and 0.29 (25%) in RPBE. In rev-vdW-DF2, all of them were too strong. RPBE's error is mostly that of NH₃ and two alkanes, which it binds too weakly or not at all. In rev-vdW-DF2, 7 differences between them of over 0.2 eV (0.61 on average) were 25% off, and 100% had the right sign. So rev-vdW-DF2 missed our pass mark (0.2 eV and 25%, with differences under 50% off and 85% right in sign). Trends between faces are barely tested. No measured case had a halogen, a precursor or a large ligand, or was on Mo or a compound."], "this_network": {"fragments": 89, "steps": {"with a saddle": 142, "with an estimated top": 3}, "layers": 17}, "how_steps_are_given": "Each functional's list is the reaction energy and the barrier (electronic, in eV), and log10 of the rate constant per second at 200, 300 and 400 °C. All are for the bare face, and count from reactants that lie apart, so crowding changes them. A rate is the constant times each reactant's coverage, and a landing's is for one site at its dose's pressure. The bonds and the prefactor are rev-vdW-DF2's, and the prefactor goes with the electronic barrier at 300 °C. The lists of fastest steps rank only scissions, chosen transfers and desorption, and not additions or most other reverse steps, which may be faster.", "cycle": {"simulation": "rev-vdW-DF2's at 400 °C", "outcome": "no growth of Ir, with solid C favoured", "route": "A closed route for one unit of film, which doesn't run at any useful rate. It's pieced together from the commonest steps in any of that simulation's cycles, with a preference for taking up a co-reactant and for ordinary by-products.", "net": {"reaction": "Ir(acac)3(g) + 11/6 (CH3)3CNH2(g) → Ir(s) + 6 CH3C(CH2)OH(g) + 5/6 CH3CCH(g) + 11/6 HCN(g)", "electronic energy, and free energy at 200, 300 and 400 °C with each gas at 1 bar, in eV": {"rev-vdW-DF2": [7.94, 2.42, 1.38, 0.35], "r²SCAN+rVV10": [8.66, 3.14, 2.1, 1.07], "optB88-vdW": [8.07, 2.55, 1.51, 0.48], "RPBE": [6.01, 0.49, -0.55, -1.58]}, "agreement": "The functionals disagree on the sign at 300 °C, where they differ by up to 2.65 eV, or 191% of its mean size.", "by_other_methods": {"about": "Enthalpy at 298 K, partly from measurement. The gases and the solid's free atoms are in each method, in Gaussians, with rev-vdW-DF2's vibrations. The atoms condense by their elements' measured enthalpies of sublimation (CRC Handbook, 2000), and a compound forms from its elements in rev-vdW-DF2. It has no spin–orbit coupling, whose lowering of a heavy atom would put deposition further downhill. No rate or simulation uses it. Against the tabulated enthalpies of 12 reductions of gaseous halides and oxides by H₂, the mean absolute error was 0.46 eV (20% of the mean size) in ωB97M-V, 0.55 (23%) in ωB97M(2) and 0.35 (15%) in CCSD(T). So ωB97M-V missed our pass mark (0.5 eV and 15%). On the 26 reactions by which the slabs' methods were checked, the mean absolute error was 0.72 eV (21% of the mean size) in ωB97M-V, 0.85 (25%) in ωB97M(2) and 0.32 (9.4%) in CCSD(T). On the 3 that burn ligands, the mean absolute error was 1.68 eV (2.7% of the mean size) in ωB97M-V, 1.68 (2.7%) in ωB97M(2) and 0.32 (2.1%) in CCSD(T) (on the 1 that gave a value). No scored case had Rh or Ir.", "enthalpy_at_25_°C_eV": {"ωB97M-V": 7.09, "ωB97M(2)": 7.77}}}, "doses": [{"dose": "Ir(acac)3", "sum": "Ir(acac)3(g) + 5 CH3C(C)C* → Ir(s) + 6 CH3C(CH2)OH(g) + 5 C2* + 7 C*", "steps": [{"step": "Ir(acac)3(g) → Ir(acac)3*", "rev-vdW-DF2": [-2.22, 0.0, 3.6, 3.5, 3.5], "r²SCAN+rVV10": [-3.06, 0.0, 3.6, 3.5, 3.5], "optB88-vdW": [-2.22, 0.0, 3.6, 3.5, 3.5], "RPBE": [1.53, 1.53, -22.2, -19.4, -17.3]}, {"step": "Ir(acac)3* → Ir(CH3C(O)CC(CH3)O)(acac)2* + H*", "rev-vdW-DF2": [-0.91, 0.5, 9.5, 10.2, 10.7], "r²SCAN+rVV10": [-1.14, 0.5, 9.6, 10.3, 10.8], "optB88-vdW": [-0.9, 0.57, 8.8, 9.6, 10.2], "RPBE": [0.07, 0.55, 9.0, 9.8, 10.4], "bonds_at_the_saddle": "C–H 1.54 Å", "log10_prefactor": 14.6}, {"step": "Ir(CH3C(O)CC(CH3)O)(acac)2* → Ir(acac)2* + CH3C(O)CC(CH3)O*", "rev-vdW-DF2": [-0.49, 0.66, 6.4, 7.6, 8.5], "r²SCAN+rVV10": [-0.49, 0.75, 5.4, 6.8, 7.8], "optB88-vdW": [-0.45, 0.67, 6.3, 7.6, 8.4], "RPBE": [-1.0, 0.49, 8.2, 9.1, 9.8], "bonds_at_the_saddle": "Ir–O 3.27 Å", "log10_prefactor": 13.4}, {"step": "Ir(acac)2* → Ir(CH3C(O)CC(CH3)O)(acac)* + H*", "rev-vdW-DF2": [-0.8, 0.57, 8.1, 8.8, 9.3], "r²SCAN+rVV10": [-0.83, 0.56, 8.3, 8.9, 9.4], "optB88-vdW": [-0.54, 0.87, 5.0, 6.2, 7.1], "RPBE": [-0.56, 1.08, 2.8, 4.4, 5.5], "bonds_at_the_saddle": "C–H 1.50 Å", "log10_prefactor": 13.9}, {"step": "Ir(CH3C(O)CC(CH3)O)(acac)* → Ir(acac)* + CH3C(O)CC(CH3)O*", "rev-vdW-DF2": [0.24, 0.96, 4.0, 5.8, 7.1], "r²SCAN+rVV10": [0.2, 0.96, 4.0, 5.8, 7.1], "optB88-vdW": [0.21, 0.89, 4.7, 6.5, 7.6], "RPBE": [-0.28, 0.7, 6.8, 8.2, 9.1], "bonds_at_the_saddle": "Ir–O 2.69 Å", "log10_prefactor": 14.3}, {"step": "Ir(acac)* → Ir(CH3C(O)CC(CH3)O)* + H*", "rev-vdW-DF2": [-0.18, 0.9, 5.1, 6.5, 7.6], "r²SCAN+rVV10": [-0.25, 0.91, 4.9, 6.4, 7.5], "optB88-vdW": [-0.1, 0.95, 4.4, 6.0, 7.2], "RPBE": [0.08, 1.09, 3.0, 4.9, 6.1], "bonds_at_the_saddle": "C–H 1.50 Å", "log10_prefactor": 14.4}, {"step": "Ir(CH3C(O)CC(CH3)O)* → Ir* + CH3C(O)CC(CH3)O*", "rev-vdW-DF2": [0.32, 0.93, 3.7, 5.5, 6.7], "r²SCAN+rVV10": [0.33, 0.97, 3.3, 5.1, 6.4], "optB88-vdW": [0.27, 0.83, 4.8, 6.3, 7.4], "RPBE": [0.18, 0.78, 5.3, 6.7, 7.8], "bonds_at_the_saddle": "Ir–O 2.68 Å", "log10_prefactor": 13.6}, {"step": "CH3C(O)CC(CH3)O* → CH3C(C)O* + CH3CO*", "times": "3", "rev-vdW-DF2": [-0.19, 0.73, 5.0, 6.3, 7.1], "r²SCAN+rVV10": [-0.17, 0.74, 4.9, 6.2, 7.1], "optB88-vdW": [-0.17, 0.83, 4.0, 5.4, 6.4], "RPBE": [-0.48, 0.88, 3.5, 5.0, 6.0], "bonds_at_the_saddle": "C–C 1.90 Å", "log10_prefactor": 12.7}, {"step": "CH3C(C)C* → CH3CC* + C*", "times": "5", "rev-vdW-DF2": [0.09, 1.1, 2.5, 4.4, 5.9], "r²SCAN+rVV10": [-0.06, 1.11, 2.4, 4.4, 5.8], "optB88-vdW": [0.1, 1.1, 2.5, 4.4, 5.9], "RPBE": [0.11, 1.12, 2.3, 4.3, 5.7], "bonds_at_the_saddle": "C–C 2.18 Å", "log10_prefactor": 14.1}, {"step": "CH3CC* → CH3C* + C*", "times": "5", "rev-vdW-DF2": [-0.75, 0.71, 5.7, 6.9, 7.8], "r²SCAN+rVV10": [-0.83, 0.73, 5.4, 6.7, 7.6], "optB88-vdW": [-0.71, 0.77, 5.0, 6.4, 7.3], "RPBE": [-0.67, 0.77, 5.1, 6.4, 7.4], "bonds_at_the_saddle": "C–C 1.92 Å", "log10_prefactor": 13.1}, {"step": "CH3CO* + C* → CH3C(C)O*", "times": "3", "rev-vdW-DF2": [0.16, 0.79, 4.0, 5.4, 6.4], "r²SCAN+rVV10": [0.36, 0.89, 3.0, 4.6, 5.7], "optB88-vdW": [0.11, 0.82, 3.7, 5.2, 6.3], "RPBE": [-0.12, 0.83, 3.6, 5.1, 6.2], "bonds_at_the_saddle": "C–C 1.96 Å", "log10_prefactor": 12.4}, {"step": "CH3C* → CH2C* + H*", "times": "5", "rev-vdW-DF2": [0.2, 0.93, 3.9, 5.5, 6.6], "r²SCAN+rVV10": [0.08, 0.85, 4.8, 6.2, 7.1], "optB88-vdW": [0.26, 1.02, 3.0, 4.7, 5.9], "RPBE": [0.36, 1.09, 2.2, 4.1, 5.4], "bonds_at_the_saddle": "C–H 1.57 Å", "log10_prefactor": 13.6}, {"step": "CH2C* → CHC* + H*", "times": "5", "rev-vdW-DF2": [0.66, -0.1, 2.3, 4.0], "r²SCAN+rVV10": [0.58, 1.46, -0.4, 2.0, 3.8], "optB88-vdW": [0.72, 1.5, -0.8, 1.7, 3.5], "RPBE": [0.75, 1.55, -1.3, 1.3, 3.1], "bonds_at_the_saddle": "C–H 1.60 Å", "log10_prefactor": 14.9}, {"step": "CHC* → C2* + H*", "times": "5", "rev-vdW-DF2": [0.69, -0.7, 1.7, 3.5], "r²SCAN+rVV10": [0.64, -0.7, 1.8, 3.5], "optB88-vdW": [0.75, 1.53, -1.6, 1.0, 2.8], "RPBE": [0.76, 1.52, -1.6, 1.0, 2.9], "bonds_at_the_saddle": "C–H 1.53 Å", "log10_prefactor": 14.4}, {"step": "CH3C(C)O* + H* → CH3C(C)OH*", "times": "6", "rev-vdW-DF2": [-0.22, 0.22, 10.3, 10.7, 11.0], "r²SCAN+rVV10": [-0.2, 0.29, 9.6, 10.1, 10.4], "optB88-vdW": [-0.16, 0.28, 9.7, 10.2, 10.5], "RPBE": [-0.08, 0.29, 9.5, 10.0, 10.4], "bonds_at_the_saddle": "O–H 1.36 Å", "log10_prefactor": 12.6}, {"step": "CH3C(C)OH* + H* → CH3C(CH)OH*", "times": "6", "rev-vdW-DF2": [0.6, 0.7, 4.5, 5.8, 6.8], "r²SCAN+rVV10": [0.58, 0.69, 4.8, 6.0, 7.0], "optB88-vdW": [0.59, 0.73, 4.7, 6.0, 6.9], "RPBE": [0.76, 0.76, 2.9, 4.5, 5.6], "bonds_at_the_saddle": "C–H 1.39 Å", "log10_prefactor": 12.0}, {"step": "CH3C(CH)OH* + H* → CH3C(CH2)OH*", "times": "6", "rev-vdW-DF2": [0.05, 0.6, 6.6, 7.7, 8.5], "r²SCAN+rVV10": [0.18, 0.69, 5.7, 6.9, 7.8], "optB88-vdW": [-0.04, 0.6, 6.6, 7.7, 8.4], "RPBE": [0.02, 0.61, 6.5, 7.6, 8.4], "bonds_at_the_saddle": "C–H 1.50 Å", "log10_prefactor": 13.0}, {"step": "CH3C(CH2)OH* → CH3C(CH2)OH(g)", "times": "6", "rev-vdW-DF2": [1.58, 1.58, 2.4, 5.2, 7.2], "r²SCAN+rVV10": [1.89, 1.89, -1.0, 2.4, 4.8], "optB88-vdW": [1.53, 1.53, 2.9, 5.6, 7.5], "RPBE": [0.3, 0.3, 13.0, 13.1, 13.1], "log10_prefactor": 19.1}, {"step": "Ir* → Ir(s)", "reaction_energy_eV": {"rev-vdW-DF2": -1.83, "r²SCAN+rVV10": -1.93, "optB88-vdW": -1.73, "RPBE": -1.72}}]}, {"dose": "(CH3)3CNH2", "sum": "11/6 (CH3)3CNH2(g) + 5 C2* + 7 C* → 5 CH3C(C)C* + 5/6 CH3CCH(g) + 11/6 HCN(g)", "steps": [{"step": "(CH3)3CNH2(g) → (CH3)3CNH2*", "times": "11/6", "rev-vdW-DF2": [-1.57, 0.0, 5.0, 4.9, 4.9], "r²SCAN+rVV10": [-1.83, 0.0, 5.0, 4.9, 4.9], "optB88-vdW": [-1.62, 0.0, 5.0, 4.9, 4.9], "RPBE": [-0.43, 0.0, 4.1, 3.5, 3.2]}, {"step": "(CH3)3CNH2* → CH3C(CH2)(CH3)NH2* + H*", "times": "11/6", "rev-vdW-DF2": [-0.23, 0.63, 7.0, 8.0, 8.7], "r²SCAN+rVV10": [-0.35, 0.56, 7.8, 8.6, 9.2], "optB88-vdW": [-0.16, 0.75, 5.7, 6.9, 7.8], "RPBE": [0.06, 0.9, 4.2, 5.7, 6.7], "bonds_at_the_saddle": "C–H 1.48 Å", "log10_prefactor": 13.5}, {"step": "CH3C(CH2)(CH3)NH2* → CH3C(CH)(CH3)NH2* + H*", "times": "11/6", "rev-vdW-DF2": [-0.25, 0.37, 10.0, 10.5, 10.9], "r²SCAN+rVV10": [-0.32, 0.31, 10.6, 11.0, 11.3], "optB88-vdW": [-0.17, 0.47, 8.9, 9.6, 10.1], "RPBE": [-0.16, 0.46, 8.9, 9.7, 10.2], "bonds_at_the_saddle": "C–H 1.47 Å", "log10_prefactor": 13.7}, {"step": "CH3C(CH)(CH3)NH2* → CH3C(C)(CH3)NH2* + H*", "times": "11/6", "rev-vdW-DF2": [-0.16, 0.48, 9.4, 10.1, 10.6], "r²SCAN+rVV10": [-0.24, 0.44, 9.9, 10.5, 11.0], "optB88-vdW": [-0.09, 0.55, 8.7, 9.5, 10.1], "RPBE": [-0.1, 0.55, 8.7, 9.5, 10.1], "bonds_at_the_saddle": "C–H 1.50 Å", "log10_prefactor": 14.3}, {"step": "CH3C(C)(CH3)NH2* → CH3C(C)CH3* + NH2*", "times": "11/6", "rev-vdW-DF2": [-0.23, 0.98, 5.4, 7.0, 8.2], "r²SCAN+rVV10": [-0.32, 1.09, 4.2, 6.0, 7.4], "optB88-vdW": [-0.21, 0.89, 6.3, 7.8, 8.9], "RPBE": [-0.14, 0.89, 6.3, 7.8, 8.9], "bonds_at_the_saddle": "C–N 2.55 Å", "log10_prefactor": 15.6}, {"step": "CH3C(C)CH3* → CH3C(C)CH2* + H*", "times": "11/6", "rev-vdW-DF2": [-0.01, 0.75, 5.8, 7.0, 7.9], "r²SCAN+rVV10": [-0.07, 0.71, 6.2, 7.3, 8.1], "optB88-vdW": [0.05, 0.85, 4.7, 6.1, 7.1], "RPBE": [0.14, 0.89, 4.3, 5.7, 6.8], "bonds_at_the_saddle": "C–H 1.47 Å", "log10_prefactor": 13.6}, {"step": "CH3C(C)CH2* → CH3C(C)CH* + H*", "times": "11/6", "rev-vdW-DF2": [0.07, 0.68, 7.1, 8.2, 9.0], "r²SCAN+rVV10": [-0.04, 0.6, 7.9, 8.9, 9.5], "optB88-vdW": [0.15, 0.79, 5.9, 7.2, 8.1], "RPBE": [0.13, 0.74, 6.5, 7.7, 8.5], "bonds_at_the_saddle": "C–H 1.46 Å", "log10_prefactor": 14.2}, {"step": "CH3C(C)CH* → CH3C(C)C* + H*", "times": "11/6", "rev-vdW-DF2": [0.35, 0.85, 5.3, 6.7, 7.7], "r²SCAN+rVV10": [0.31, 0.83, 5.5, 6.9, 7.8], "optB88-vdW": [0.4, 0.94, 4.4, 5.9, 7.0], "RPBE": [0.4, 0.92, 4.6, 6.1, 7.1], "bonds_at_the_saddle": "C–H 1.54 Å", "log10_prefactor": 14.2}, {"step": "NH2* → NH* + H*", "times": "11/6", "rev-vdW-DF2": [-0.21, 1.04, 3.8, 5.5, 6.6], "r²SCAN+rVV10": [-0.25, 1.05, 3.7, 5.4, 6.6], "optB88-vdW": [-0.19, 1.1, 3.2, 5.0, 6.2], "RPBE": [-0.15, 1.13, 2.9, 4.7, 6.0], "bonds_at_the_saddle": "N–H 1.36 Å", "log10_prefactor": 14.6}, {"step": "NH* → H* + N*", "times": "11/6", "rev-vdW-DF2": [0.21, 1.19, 2.1, 4.1, 5.5], "r²SCAN+rVV10": [0.14, 1.21, 2.0, 4.0, 5.4], "optB88-vdW": [0.23, 1.24, 1.6, 3.7, 5.1], "RPBE": [0.23, 1.2, 2.1, 4.1, 5.5], "bonds_at_the_saddle": "N–H 1.41 Å", "log10_prefactor": 14.6}, {"step": "C2* + H* → CHC*", "times": "5", "rev-vdW-DF2": [-0.69, 0.75, 5.4, 6.8, 7.7], "r²SCAN+rVV10": [-0.64, 0.8, 4.9, 6.3, 7.3], "optB88-vdW": [-0.75, 0.78, 5.0, 6.5, 7.5], "RPBE": [-0.76, 0.76, 5.2, 6.6, 7.6], "bonds_at_the_saddle": "C–H 1.53 Å", "log10_prefactor": 13.3}, {"step": "CHC* + H* → C2H2*", "times": "5/6", "rev-vdW-DF2": [-0.56, 0.78, 5.0, 6.4, 7.4], "r²SCAN+rVV10": [-0.46, 0.82, 4.5, 6.0, 7.1], "optB88-vdW": [-0.61, 0.83, 4.4, 5.9, 7.0], "RPBE": [-0.61, 0.81, 4.7, 6.1, 7.1], "bonds_at_the_saddle": "C–H 1.48 Å", "log10_prefactor": 13.2}, {"step": "C2H2* → 2 CH*", "times": "5/6", "rev-vdW-DF2": [-0.63, 0.63, 6.7, 7.7, 8.5], "r²SCAN+rVV10": [-0.71, 0.61, 6.9, 7.9, 8.7], "optB88-vdW": [-0.56, 0.67, 6.2, 7.4, 8.2], "RPBE": [-0.58, 0.66, 6.4, 7.5, 8.3], "bonds_at_the_saddle": "C–C 2.33 Å", "log10_prefactor": 13.3}, {"step": "CHC* + H* → CH2C*", "times": "4", "rev-vdW-DF2": [-0.66, 0.78, 5.0, 6.4, 7.3], "r²SCAN+rVV10": [-0.58, 0.89, 3.8, 5.4, 6.5], "optB88-vdW": [-0.72, 0.78, 4.9, 6.3, 7.3], "RPBE": [-0.75, 0.8, 4.7, 6.1, 7.1], "bonds_at_the_saddle": "C–H 1.60 Å", "log10_prefactor": 13.2}, {"step": "CH2C* + H* → CH3C*", "times": "4", "rev-vdW-DF2": [-0.2, 0.73, 5.4, 6.7, 7.7], "r²SCAN+rVV10": [-0.08, 0.77, 4.9, 6.4, 7.3], "optB88-vdW": [-0.26, 0.76, 5.0, 6.4, 7.4], "RPBE": [-0.36, 0.73, 5.4, 6.7, 7.7], "bonds_at_the_saddle": "C–H 1.57 Å", "log10_prefactor": 13.1}, {"step": "CHC* → CH* + C*", "times": "1/6", "rev-vdW-DF2": [-0.72, 0.72, 5.1, 6.4, 7.3], "r²SCAN+rVV10": [-0.79, 0.73, 5.1, 6.4, 7.3], "optB88-vdW": [-0.68, 0.74, 5.0, 6.3, 7.2], "RPBE": [-0.65, 0.76, 4.8, 6.1, 7.1], "bonds_at_the_saddle": "C–C 2.29 Å", "log10_prefactor": 12.8}, {"step": "CH3C* + C* → CH3CC*", "times": "4", "rev-vdW-DF2": [0.75, 1.46, -2.1, 0.6, 2.5], "r²SCAN+rVV10": [0.83, 1.56, -3.2, -0.3, 1.8], "optB88-vdW": [0.71, 1.48, -2.3, 0.4, 2.3], "RPBE": [0.67, -1.9, 0.8, 2.7], "bonds_at_the_saddle": "C–C 1.92 Å", "log10_prefactor": 13.4}, {"step": "CH3CC* + H* → CH3CCH*", "times": "5/6", "rev-vdW-DF2": [-0.49, 0.76, 5.3, 6.6, 7.6], "r²SCAN+rVV10": [-0.39, 0.85, 4.3, 5.8, 6.9], "optB88-vdW": [-0.54, 0.78, 5.0, 6.4, 7.4], "RPBE": [-0.51, 0.72, 5.7, 7.0, 7.9], "bonds_at_the_saddle": "C–H 1.43 Å", "log10_prefactor": 13.3}, {"step": "CH3CCH* → CH3CCH(g)", "times": "5/6", "rev-vdW-DF2": [3.05, 3.05, -14.1, -8.6, -4.8], "r²SCAN+rVV10": [3.38, 3.38, -17.7, -11.6, -7.3], "optB88-vdW": [2.91, 2.91, -12.6, -7.4, -3.7], "RPBE": [2.09, 2.09, -3.9, -0.2, 2.4], "log10_prefactor": 18.2}, {"step": "CH3CC* + C* → CH3C(C)C*", "times": "19/6", "rev-vdW-DF2": [-0.09, 1.01, 2.4, 4.2, 5.5], "r²SCAN+rVV10": [0.06, 1.16, 0.7, 2.9, 4.4], "optB88-vdW": [-0.1, 1.0, 2.5, 4.3, 5.6], "RPBE": [-0.11, 1.0, 2.5, 4.3, 5.6], "bonds_at_the_saddle": "C–C 2.18 Å", "log10_prefactor": 13.1}, {"step": "CH* + N* → HCN*", "times": "11/6", "rev-vdW-DF2": [0.89, 1.75, -5.2, -1.9, 0.4], "r²SCAN+rVV10": [0.99, 1.85, -6.3, -2.8, -0.4], "optB88-vdW": [0.82, 1.75, -5.2, -2.0, 0.3], "RPBE": [0.8, 1.7, -4.7, -1.5, 0.7], "bonds_at_the_saddle": "C–N 1.71 Å", "log10_prefactor": 13.5}, {"step": "HCN* → HCN(g)", "times": "11/6", "rev-vdW-DF2": [1.42, 1.42, 2.4, 5.0, 6.7], "r²SCAN+rVV10": [1.67, 1.67, -0.2, 2.8, 4.9], "optB88-vdW": [1.27, 1.27, 3.9, 6.2, 7.8], "RPBE": [0.67, 0.67, 10.3, 11.5, 12.3], "log10_prefactor": 17.4}]}]}, "competing_reactions": {"fastest_steps_of_each_reactant_and_ligand": {"Ir(acac)3*": [{"step": "Ir(acac)3* → Ir(CH3C(O)CC(CH3)O)(acac)2* + H*", "values": "as above"}, {"step": "Ir(acac)3* → Ir(acac)3(g)", "rev-vdW-DF2": [2.22, 2.22, -1.2, 3.0, 5.9], "r²SCAN+rVV10": [3.06, 3.06, -10.1, -4.4, -0.3], "optB88-vdW": [2.22, 2.22, -1.2, 3.0, 5.9], "RPBE": [-1.53, 0.0, 13.0, 13.1, 13.1], "log10_prefactor": 22.5}, {"step": "Ir(acac)3* + H* → Ir(acac)2* + Hacac*", "note": "Its top isn't a converged saddle, but is held where a learned potential's was.", "rev-vdW-DF2": [-0.9, -0.5, 2.1, 3.9], "r²SCAN+rVV10": [-1.02, -0.5, 2.0, 3.8], "optB88-vdW": [-0.87, 1.56, -1.8, 1.0, 2.9], "RPBE": [-0.32, 2.11, -7.6, -3.8, -1.2], "log10_prefactor": 14.7}], "(CH3)3CNH2*": [{"step": "(CH3)3CNH2* → CH3C(CH2)(CH3)NH2* + H*", "values": "as above"}, {"step": "(CH3)3CNH2* → (CH3)3CNH2(g)", "rev-vdW-DF2": [1.57, 1.57, 1.7, 4.4, 6.3], "r²SCAN+rVV10": [1.83, 1.83, -1.1, 2.1, 4.4], "optB88-vdW": [1.62, 1.62, 1.2, 4.0, 6.0], "RPBE": [0.43, 0.43, 13.0, 13.1, 13.1], "log10_prefactor": 18.2}], "acac*": [{"step": "acac* → CH3C(O)CC(CH3)O* + H*", "rev-vdW-DF2": [-0.39, 0.5, 9.4, 10.2, 10.7], "r²SCAN+rVV10": [-0.48, 0.52, 9.2, 10.0, 10.5], "optB88-vdW": [-0.36, 0.51, 9.2, 10.0, 10.6], "RPBE": [-0.46, 0.32, 11.2, 11.7, 12.0], "bonds_at_the_saddle": "C–H 1.48 Å", "log10_prefactor": 14.5}, {"step": "acac* → CH3C(CH)O* + CH3CO*", "rev-vdW-DF2": [-0.71, 0.39, 9.1, 9.8, 10.3], "r²SCAN+rVV10": [-0.8, 0.41, 9.0, 9.7, 10.2], "optB88-vdW": [-0.7, 0.37, 9.3, 10.0, 10.4], "RPBE": [-0.94, 0.36, 9.5, 10.1, 10.6], "bonds_at_the_saddle": "C–C 2.10 Å", "log10_prefactor": 13.2}]}, "the_precursor_alone": {"about": "One dose and purge of the precursor on the clean face at 400 °C, in rev-vdW-DF2's simulation.", "gases_given_off_less_taken_up_per_nm2": {"H2(g)": 4.9, "CO(g)": 2.9, "Ir(acac)3(g)": -0.48}, "left_on_each_nm2": {"C*": 4.0, "CH*": 0.16}, "one_of_its_routes": "Ir(acac)3(g) → Ir(s) + 6 CO(g) + 21/2 H2(g) + 9 C*", "steps": [{"step": "Ir(acac)3(g) → Ir(acac)3*", "values": "as above"}, {"step": "Ir(acac)3* → Ir(CH3C(O)CC(CH3)O)(acac)2* + H*", "values": "as above"}, {"step": "Ir(CH3C(O)CC(CH3)O)(acac)2* → Ir(acac)2* + CH3C(O)CC(CH3)O*", "values": "as above"}, {"step": "Ir(acac)2* → Ir(CH3C(O)CC(CH3)O)(acac)* + H*", "values": "as above"}, {"step": "Ir(CH3C(O)CC(CH3)O)(acac)* → Ir(acac)* + CH3C(O)CC(CH3)O*", "values": "as above"}, {"step": "Ir(acac)* → Ir(CH3C(O)CC(CH3)O)* + H*", "values": "as above"}, {"step": "Ir(CH3C(O)CC(CH3)O)* → Ir* + CH3C(O)CC(CH3)O*", "values": "as above"}, {"step": "CH3C(O)CC(CH3)O* → CH3C(C)O* + CH3CO*", "times": "3", "values": "as above"}, {"step": "CH3C(C)O* → CH3CO* + C*", "times": "3", "rev-vdW-DF2": [-0.16, 0.63, 5.1, 6.3, 7.0], "r²SCAN+rVV10": [-0.36, 0.52, 6.3, 7.2, 7.8], "optB88-vdW": [-0.11, 0.71, 4.3, 5.6, 6.5], "RPBE": [0.12, 0.95, 1.7, 3.4, 4.6], "bonds_at_the_saddle": "C–C 1.96 Å", "log10_prefactor": 11.8}, {"step": "CH3CO* → CH2CO* + H*", "times": "6", "rev-vdW-DF2": [0.23, 0.95, 3.2, 4.7, 5.8], "r²SCAN+rVV10": [0.11, 0.88, 3.9, 5.4, 6.4], "optB88-vdW": [0.33, 1.08, 1.8, 3.5, 4.8], "RPBE": [0.49, 1.19, 0.6, 2.6, 4.0], "bonds_at_the_saddle": "C–H 1.48 Å", "log10_prefactor": 13.1}, {"step": "CH2CO* → CHCO* + H*", "times": "6", "rev-vdW-DF2": [-0.23, 0.38, 10.8, 11.3, 11.7], "r²SCAN+rVV10": [-0.17, 0.45, 10.1, 10.7, 11.2], "optB88-vdW": [-0.22, 0.42, 10.3, 10.9, 11.4], "RPBE": [-0.35, 0.26, 12.1, 12.4, 12.6], "bonds_at_the_saddle": "C–H 1.43 Å", "log10_prefactor": 14.7}, {"step": "CHCO* → CO* + CH*", "times": "6", "rev-vdW-DF2": [-1.31, 0.41, 9.4, 10.1, 10.6], "r²SCAN+rVV10": [-1.49, 0.37, 9.9, 10.5, 10.9], "optB88-vdW": [-1.3, 0.44, 9.2, 9.9, 10.4], "RPBE": [-1.37, 0.39, 9.6, 10.3, 10.8], "bonds_at_the_saddle": "C–C 1.66 Å", "log10_prefactor": 13.7}, {"step": "CO* → CO(g)", "times": "6", "rev-vdW-DF2": [2.18, 2.18, -6.5, -2.7, 0.0], "r²SCAN+rVV10": [2.43, 2.43, -9.2, -4.8, -1.8], "optB88-vdW": [2.13, 2.13, -6.0, -2.3, 0.4], "RPBE": [1.8, 1.8, -2.5, 0.7, 2.9], "log10_prefactor": 16.5}, {"step": "CH* → C* + H*", "times": "6", "rev-vdW-DF2": [0.47, 1.1, 2.6, 4.5, 5.8], "r²SCAN+rVV10": [0.37, 1.05, 3.2, 4.9, 6.2], "optB88-vdW": [0.5, 1.17, 1.9, 3.9, 5.3], "RPBE": [0.54, 1.17, 1.9, 3.9, 5.3], "bonds_at_the_saddle": "C–H 1.53 Å", "log10_prefactor": 14.2}, {"step": "2 H* → H2*", "times": "21/2", "rev-vdW-DF2": [0.96, 1.01, 4.0, 6.0, 7.3], "r²SCAN+rVV10": [1.18, 1.19, 2.2, 4.4, 6.0], "optB88-vdW": [0.88, 0.95, 4.7, 6.5, 7.8], "RPBE": [0.77, 0.93, 4.9, 6.7, 7.9], "bonds_at_the_saddle": "H–H 0.76 Å", "log10_prefactor": 14.9}, {"step": "H2* → H2(g)", "times": "21/2", "rev-vdW-DF2": [0.05, 0.05, 11.1, 11.0, 11.0], "r²SCAN+rVV10": [0.06, 0.06, 11.0, 10.9, 10.9], "optB88-vdW": [0.06, 0.06, 11.0, 10.9, 10.9], "RPBE": [-0.02, 0.0, 11.8, 11.6, 11.5], "log10_prefactor": 11.4}, {"step": "Ir* → Ir(s)", "values": "as above"}]}, "by_thermodynamics": {"about": "Each reactant's most favourable overall reaction by itself or with the film, whatever its rate, among the calculated solids and this network's gases, by rev-vdW-DF2's free energy at 300 °C.", "Ir(acac)3": {"reaction": "Ir(acac)3(g) → Ir(s) + 27/4 C(s) + 3 CO2(g) + 21/4 CH4(g)", "electronic energy, and free energy at 200, 300 and 400 °C with each gas at 1 bar, in eV": {"rev-vdW-DF2": [-4.68, -9.81, -10.78, -11.72], "r²SCAN+rVV10": [-4.52, -9.65, -10.61, -11.55], "optB88-vdW": [-4.56, -9.69, -10.65, -11.59], "RPBE": [-5.51, -10.64, -11.61, -12.55]}, "agreement": "The functionals agree on the sign at 300 °C, where they differ by up to 1.00 eV, or 9% of its mean size."}, "(CH3)3CNH2": {"reaction": "(CH3)3CNH2(g) → 5/4 C(s) + 1/2 N2(g) + 11/4 CH4(g)", "electronic energy, and free energy at 200, 300 and 400 °C with each gas at 1 bar, in eV": {"rev-vdW-DF2": [-0.53, -2.19, -2.48, -2.77], "r²SCAN+rVV10": [-0.49, -2.15, -2.44, -2.73], "optB88-vdW": [-0.62, -2.29, -2.58, -2.87], "RPBE": [-0.92, -2.58, -2.88, -3.17]}, "agreement": "The functionals agree on the sign at 300 °C, where they differ by up to 0.44 eV, or 17% of its mean size."}}, "decomposition_in_the_gas": {"method": "Single points in Gaussian bases in our DFT code, on PBE0-D3(BJ) structures, for the single steps that a search with the learned potential OrbMol-v2 found likeliest. Saddles have transition-state theory's rates, and bonds that break without one a ceiling, from rejoining at every collision. The rates are for 10 Pa of the vapour in 100 Pa of N2, and are forward ones alone, so less is lost where the products rejoin. Surfaces, chains and routes of several steps aren't counted, and can be far faster. Against 5 measured rates of silanes' and aluminium alkyls' eliminations at high pressure, the rates were off by a mean factor of 18.1 in ωB97M-V, 19.8 in PBE0-D3(BJ) and 86.0 in r²SCAN-D4. As free-energy barriers, in ωB97M-V, 8 differences between them of over 0.2 eV (0.68 on average) were 29% off, and 100% had the right sign. So ωB97M-V missed our pass mark (tenfold, with differences under 50% off and 85% right in sign). No transition metal's rate was checked, nor the slowing at low pressure. These rates aren't in the simulation.", "Ir(acac)3": {"fastest_at_400_°C": "Ir(acac)3 → Ir(acac)2 + acac", "log10 of a ceiling on the calculated channels' forward rate per second at 200, 300 and 400 °C": {"ωB97M-V": [-12.3, -6.2, -2.0], "PBE0-D3(BJ)": [-11.5, -5.6, -1.4], "r²SCAN-D4": [-12.6, -6.5, -2.2], "ωB97M(2)": [-14.3, -7.9, -3.4]}}, "(CH3)3CNH2": {"fastest_at_400_°C": "(CH3)3CNH2 → CH3C(CH3)NH2 + CH3", "log10 of a ceiling on the calculated channels' forward rate per second at 200, 300 and 400 °C": {"ωB97M-V": [-17.9, -11.6, -7.0], "PBE0-D3(BJ)": [-16.1, -9.9, -5.6], "r²SCAN-D4": [-13.8, -7.9, -3.9], "ωB97M(2)": [-18.6, -12.3, -7.6], "CCSD(T)": [-18.3, -11.8, -7.1]}}}}, "simulated_growth": {"about": "Simulated every 25 °C. Growth is the metal's atoms a nm² in the last cycle, and counts from 0.15. It's unlimited, as in chemical vapour deposition, if it's over 30 or if a dose of the precursor by itself still deposits over a quarter as much after 200 to 1,900 s of it, on the shared steps, which lack any traps or routes that this cycle's add. That deposit may then still be changing, by tenfold or more. What one reactant deposits otherwise is named at about that share, and etching is a net loss of the metal. Such rates assume an endless supply of gas. Self-limited growth needn't be saturated, since the cycle may clear the residues that stop a reactant by itself. A window is where growth is self-limited, the metal's share of the deposit is within 9 at.% of the film's, the precursor doesn't go on depositing with its residues, and no foreign solid is named. One is named only if it's favoured at the end of every dose (in unlimited growth, of the precursor's), among the elements and the incomplete set of compounds, nearly all binary, that were calculated. The face also has to hold over one atom a nm² of each of its foreign elements, even if only in whole ligands, so a solid may be favoured within a window too. Of several, the one that gains most for each of its atoms is named, though another may be more stable. All four functionals put every checked deposition from a halide, a carbonyl or RuO4 too far uphill, by about half of its enthalpy's mean size, so a lack of growth, or etching, may be false even where they agree.", "doubt": "The precursor's carbon has no sink in the model's main runs, so any that stays shuts the face, and limits the growth by assumption. A lack of deposition by the precursor alone, or a window's upper end, is therefore no sign that it's stable. In the other limit, if its carbon can also become graphite with no barrier, which may be too easy, the precursor alone first goes on depositing at 225 °C in rev-vdW-DF2. Only bare C atoms and chains become graphite, so any other fragments can jam the face, and delay that by over 100 K.", "rev-vdW-DF2": {"outcomes": {"50 to 650 °C": "no growth of Ir, with solid C favoured"}, "°C": [100, 150, 200, 250, 300, 350, 400], "Ir in a cycle": [0, 0, 0, 0, 0, 0, 0], "Ir from the precursor alone, with no sink for its carbon": [0, 0, 0, 0, 0, 0, 0], "Ir from the precursor alone, if its residues can form solids, and its carbon graphite, with no barrier": [0, 0, 0.04, 0.46, 3.3, 21, 100], "C left in broken ligands by its first dose": [14, 13, 11, 7.3, 5.6, 4.8, 4.3], "at_400_°C_where_the_cycles_give_no_growth": {"left_on_each_nm2": {"CH3C(C)C*": 3.3, "N*": 0.69, "C*": 0.6, "CH*": 0.4}}}, "r²SCAN+rVV10": {"outcomes": {"50 to 650 °C": "no growth of Ir, with solid C favoured"}, "°C": [100, 150, 200, 250, 300, 350, 400], "Ir in a cycle": [0, 0, 0, 0, 0, 0, 0], "Ir from the precursor alone, with no sink for its carbon": [0, 0, 0, 0, 0, 0, 0], "Ir from the precursor alone, if its residues can form solids, and its carbon graphite, with no barrier": [0, 0, 0.011, 0.15, 1.3, 10, 66], "C left in broken ligands by its first dose": [14, 14, 11, 8.3, 7.1, 7.4, 6.6], "at_400_°C_where_the_cycles_give_no_growth": {"left_on_each_nm2": {"CH3C(C)C*": 3.9, "N*": 1.6, "CH*": 0.32, "C*": 0.13}}}, "optB88-vdW": {"outcomes": {"50 to 650 °C": "no growth of Ir, with solid C favoured"}, "°C": [100, 150, 200, 250, 300, 350, 400], "Ir in a cycle": [0, 0, 0, 0, 0, 0, 0], "Ir from the precursor alone, with no sink for its carbon": [0, 0, 0, 0, 0, 0, 0], "Ir from the precursor alone, if its residues can form solids, and its carbon graphite, with no barrier": [0, 0, 0.055, 0.58, 4.2, 26, 120], "C left in broken ligands by its first dose": [14, 13, 12, 9.1, 7.1, 5.4, 4.2], "at_400_°C_where_the_cycles_give_no_growth": {"left_on_each_nm2": {"CH3C(C)C*": 2.1, "C*": 1.6, "N*": 0.75, "CH*": 0.46}, "most_limiting_step": "Ir(acac)3* → Ir(CH3C(O)CC(CH3)O)(acac)2* + H*, in the dose and purge of Ir(acac)3. Its barrier on the bare face is 0.57 eV. Made ten times faster both ways, it raises the growth a few cycles later from 1.8e-06 to 1.7e-05, the most of 58 tried that pile up no residue. Over the last 20 of 200 more cycles the mean growth is 1.7e-05 with that haste, and 1.8e-06 without."}}, "RPBE": {"outcomes": {"50 to 200 °C": "no growth of Ir", "225 to 650 °C": "no growth of Ir, with solid C favoured"}, "°C": [100, 150, 200, 250, 300, 350, 400], "Ir in a cycle": [0, 0, 0, 0, 0, 0, 0], "Ir from the precursor alone, with no sink for its carbon": [0, 0, 0, 0, 0, 0, 0], "Ir from the precursor alone, if its residues can form solids, and its carbon graphite, with no barrier": [0, 0, 0, 0, 0, 0, 0], "C left in broken ligands by its first dose": [0, 0, 0, 0, 0, 0, 0], "at_400_°C_where_the_cycles_give_no_growth": {"left_on_each_nm2": {"C*": 2.4}}}, "rev-vdW-DF2, if every adsorbate crowds every other": {"50 to 650 °C": "no growth of Ir, with solid C favoured"}}, "one_simulated_cycle": {"about": "Cycle 5 of rev-vdW-DF2's simulation at 400 °C, on each nm². Only the largest amounts are given.", "doses": [{"dose": "Ir(acac)3", "gases_given_off_less_taken_up": {"HCN(g)": 0.37, "C2H2(g)": 0.31, "H2(g)": 0.14}, "left_after_its_purge": {"CH3C(C)C*": 2.9, "C*": 0.93, "C2*": 0.52, "CH*": 0.42, "N*": 0.32, "CHC*": 0.088}}, {"dose": "(CH3)3CNH2", "gases_given_off_less_taken_up": {"H2(g)": 8.1, "C2H2(g)": 3.2, "(CH3)3CNH2(g)": -2.4, "HCN(g)": 2.0}, "left_after_its_purge": {"CH3C(C)C*": 3.3, "N*": 0.69, "C*": 0.6, "CH*": 0.4, "C2*": 0.33, "CHC*": 0.07}}]}, "simulated_window_up_to_400_°C": {"rev-vdW-DF2": "none", "r²SCAN+rVV10": "none", "optB88-vdW": "none", "RPBE": "none", "agreement": "No functional has one.", "rev-vdW-DF2, if every adsorbate crowds every other": "none"}}